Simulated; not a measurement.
{"title": "HF breaking the last Ge–Ge back bond of (*Ge)GeHCl₂, on Ge(111), with one H on each top Ge atom", "sort": "cleavage of the last back bond", "process": "chemical etching, by neutral molecules or atoms in a vacuum, with no ions, light or solvent", "equation": "(*Ge)GeHCl₂ + HF(g) → *GeH + GeHCl₂F(g)", "notation": "A star marks an atom that is bound to the rest of the solid, a dot a dangling bond, and (g) one molecule or atom in the gas.", "surface": "Ge(111), with one H on each top Ge atom. In place of one H, a further Ge atom with H, Cl and Cl was bound to the surface.", "molecules": ["HF, hydrogen fluoride"], "series": [{"series": "A molecule breaks one of a surface atom's bonds (the proton's relay: none; the surface: Ge(111), with one H on each top Ge atom; the site: 1; the bond: to *Ge (a back bond); the atom's end groups: HCl₂; the atom's bonds to the solid: 1; the added atom: Ge)", "what_changes": "the etchant", "here": "HF"}, {"series": "A molecule breaks one of a surface atom's bonds (the etchant: HF; the surface: Ge(111), with one H on each top Ge atom; the site: 1; the bond: to *Ge (a back bond); the atom's end groups: HCl₂; the atom's bonds to the solid: 1; the added atom: Ge)", "what_changes": "the proton's relay", "here": "none"}, {"series": "A molecule breaks one of a surface atom's bonds (the etchant: HF; the proton's relay: none; the surface: Ge(111), with one H on each top Ge atom; the site: 1; the bond: to *Ge (a back bond); the atom's bonds to the solid: 1; the added atom: Ge)", "what_changes": "the atom's end groups", "here": "HCl₂"}], "method": {"slab": "The slab was cut from the bulk crystal, with 3 bilayers and an H-capped back. The lowest bilayer and its H are held. For this record DFT relaxed all but the 27 held atoms of the slab's 75 (Ge₅₅H₁₈Cl₂), in a periodic cell of 12.00 by 12.00 Å at 120° (1.25 nm²) that is 27.5 Å high. The cell's sides and the held atoms' places were set beforehand, with our DFT code, another plane-wave PAW code.", "dft": "Plane-wave PAW DFT in VASP 6.6.1, with a cutoff of 500 eV, a 2×2 mesh of k-points shifted from Γ by 0.5 and 0.5 of a step, Gaussian smearing of 0.01 eV and a dipole correction. Each gas is one molecule in a box, at the same cutoff. The PAW datasets are VASP's Cl_h, F_GW_new, Ge_GW, Ge_d and H_GW, whose projectors are applied in real space on slabs. Of an element's two, the one with the d shell as valence is for its atoms in the bonds that the search named, those that leave, those bound to N, O or F before the step, and a gas's. Structures were converged on r²SCAN+rVV10's own forces, to 0.045 eV/Å unless a doubt says otherwise, by our optimiser, in which a learned potential only chooses the next point. Each energy is then a single point from a fresh start, with its total moment held at a whole number. Where a closed shell on a slab had orbitals that polarise easily, or a narrow gap, a start with opposed moments was tried too, and a triplet if that won, if the gap was narrow or, in r²SCAN+rVV10, if one atom had filled and empty levels close together. A molecule with a small gap was tried at other total moments. Other methods began from r²SCAN+rVV10's moments, and on a slab kept an open shell's total. The lowest state is given, and that search can miss a lower one. The values in HSE06-D3(BJ), rev-vdW-DF2 and RPBE are such single points on r²SCAN+rVV10's structures, and not those methods' own minima or saddles. RPBE has no dispersion term, so can put a state that dispersion binds, as it does a large adsorbed molecule, far too high. Short launches in RPBE start each run, seed its spins, and print the charges of r²SCAN+rVV10's orbitals, which they then hold still. Their energies and forces, of which VASP can warn, aren't used. HSE06's exact exchange is on VASP's coarser grid (PRECFOCK = Fast), which by an estimate puts about 1% of such cases off by 0.02 to 0.05 eV, or over 10% of a small value.", "search": "Paths were searched with the potential PET-MAD (PET-MAD-S 1.6, learned from r²SCAN without spin), with D3(BJ) added. From 1 choice of reacting atoms it relaxed 104 poses with the bonds half made, tried to climb from 11 of them to saddles, and drove the bonds from 10 other starts, and found 18 paths, repeats included. 2 of the lowest paths were then tried in DFT. The record gives one that runs downhill from the gas if there is one, and otherwise the lowest, preferring those without side reactions. Each saddle has a negative curvature in DFT, and was followed down on both sides. A lower path, or another reaction altogether, may exist. Any barrier between the gas and the path's start wasn't searched for in DFT. Beside those counts, a second search from 29 new starts, with another learned potential, offered DFT one further path. The lowest product was also sought by a second search, from new starts.", "clusters": "A value “on a cluster” is the slab's in HSE06-D3(BJ), plus the named method's less HSE06-D3(BJ)'s on H11Cl2FGe5, which is cut from each structure around the reacting atoms, with H on its 9 cut bonds. A gas is its own cluster. Those runs are PySCF's, all-electron and scalar-relativistic (X2C), with density fitting and no counterpoise correction. The functionals are in x2c-TZVPPall with added diffuse functions, and the VV10 and rVV10 terms are evaluated on densities that were converged without them. Whatever the cluster leaves out, such as most of a molecule's binding by dispersion, stays the hybrid's. As a test of the cut, the change from r²SCAN+rVV10 to HSE06-D3(BJ) in the barrier differs by 0.00 eV between cluster and slab, or 0% of that value. In six steps of deposition, ωB97M-V's values on a cluster lay a mean 0.07 eV (6%) from its values on the whole slab in our DFT code, mostly binding more, and 0.19 eV (25%) for one adsorption.", "zero_point_terms": "They are harmonic, from the vibrations of 10 atoms at and around the reacting bonds, with all the others held. DFT's are from central differences of 0.03 Å, which soften the turning of an X–H, so that a free H₂'s or HF's reads up to about 200i cm⁻¹. "}, "known_errors": ["Where 17 saddles from the same search were set against experiments, mostly for small molecules on silicon and metals, r²SCAN+rVV10's energy from the gas was off by 0.38 eV on average (70% of their mean size), and too low in 16. Against seven measured activation energies of eliminations from silanes, halodisilanes and germanes in the gas, r²SCAN+rVV10 with zero-point terms was off by 0.18 eV on average (8%), and missed our mark on the changes between like reactions (0.28 eV off, or about 100% of their mean size). On those molecules ωB97M-V (7%) and CCSD(T) (5%) met our marks. The highest step of one atom's removal didn't predict the measured activation energies of eight whole etches of Si and SiO₂, and missed our mark. Three of those, all by halogens or their atoms, had a stage for which no path to a stable product was found, and the other five were off by 0.8 eV on average (about 80%). These checks, and any counts of repeated searches, are from calculations in our DFT code, another code. The quickest 26 of 28 steps that were searched afresh in both codes had the same sort of outcome, though in one a search found only a part of the path. Their r²SCAN+rVV10 barriers and other energies differed by a mean 0.018 eV (under 2%), and by at most 0.05 eV but for two reaction energies (0.13 and 0.28 eV), whose searches probably found different products. The other 2 weren't compared.", "In a random 44 steps with a whole barrier, a harder search from another seed moved that by a mean 0.04 eV (3%), and lowered no highest saddle by over 0.05 eV, but in two it found only a barrier 0.3 or 0.5 eV (5 or 48%) higher. Of eight with a partial or stray path, it lowered one by 1.05 eV (75% of those barriers' mean). Of 11 with no barrier, it gave a saddle in one. ", "Energies are electronic ones, extrapolated to no smearing, with no zero-point, thermal or entropy terms and no spin–orbit coupling. They hold for this slab and coverage, and the slab's size wasn't varied for this case."], "reacting_bonds": {"mechanism_searched": "The reacting Ge atom gains F, and the Ge atom from which it parts gains H.", "site_and_mechanism": "directly", "bonds_to_form": ["Ge72–F76", "Ge46–H77"], "bonds_to_break": ["F76–H77", "Ge72–Ge46"]}, "outcome": "One saddle was found on the path.", "values": [{"quantity": "barrier", "definition": "The energy of the saddle less that of the path's start.", "eV": {"r²SCAN+rVV10": 2.01, "HSE06-D3(BJ)": 2.22, "rev-vdW-DF2": 1.95, "RPBE": 1.98, "ωB97M-V on a cluster": 2.29}, "agreement": "The slab's 3 methods with dispersion span 0.27 eV, or 13% of r²SCAN+rVV10's value.", "zero_point_term_to_add_eV": {"r²SCAN+rVV10": -0.13}}, {"quantity": "saddle's energy from the gas", "definition": "The energy of the saddle less that of the reactants apart. It's negative where the saddle lies below the gas's level.", "eV": {"r²SCAN+rVV10": 1.72, "HSE06-D3(BJ)": 1.98, "rev-vdW-DF2": 1.69, "RPBE": 1.93, "ωB97M-V on a cluster": 2.06}, "agreement": "The slab's 3 methods with dispersion agree on the sign, and span 0.29 eV, or 17% of r²SCAN+rVV10's value. RPBE, without dispersion, has the same sign as r²SCAN+rVV10.", "zero_point_term_to_add_eV": {"r²SCAN+rVV10": -0.08}}, {"quantity": "reverse barrier", "definition": "The energy of the saddle less that of the path's end.", "eV": {"r²SCAN+rVV10": 1.74, "HSE06-D3(BJ)": 1.81, "rev-vdW-DF2": 1.6, "RPBE": 1.82, "ωB97M-V on a cluster": 2.05}, "agreement": "The slab's 3 methods with dispersion span 0.21 eV, or 12% of r²SCAN+rVV10's value.", "zero_point_term_to_add_eV": {"r²SCAN+rVV10": -0.1}}, {"quantity": "adsorption energy", "definition": "The energy of the path's start less that of the reactants apart. It's negative where the gas binds, before it reacts. Only places near the reacting sites were searched.", "eV": {"r²SCAN+rVV10": -0.29, "HSE06-D3(BJ)": -0.24, "rev-vdW-DF2": -0.26, "RPBE": -0.05, "ωB97M-V on a cluster": -0.24}, "agreement": "The slab's 3 methods with dispersion agree on the sign, and span 0.05 eV, or 17% of r²SCAN+rVV10's value. RPBE, without dispersion, has the same sign as r²SCAN+rVV10.", "zero_point_term_to_add_eV": {"r²SCAN+rVV10": 0.05}}, {"quantity": "reaction energy", "definition": "The energy of the products apart less that of the reactants apart. It's negative where the step releases energy. The surface after was relaxed from this path's end, and may not be in its lowest form.", "eV": {"r²SCAN+rVV10": 0.21, "HSE06-D3(BJ)": 0.52, "rev-vdW-DF2": 0.31, "RPBE": -0.19, "ωB97M-V on a cluster": 0.33}, "agreement": "The slab's 3 methods with dispersion agree on the sign, and span 0.31 eV, or 148% of r²SCAN+rVV10's value. RPBE, without dispersion, has the opposite sign to r²SCAN+rVV10.", "zero_point_term_to_add_eV": {"r²SCAN+rVV10": 0.0}}, {"quantity": "reaction energy before anything leaves", "definition": "The energy of the path's end less that of the reactants apart.", "eV": {"r²SCAN+rVV10": -0.02, "HSE06-D3(BJ)": 0.16, "rev-vdW-DF2": 0.09, "RPBE": 0.1, "ωB97M-V on a cluster": 0.0}, "agreement": "The slab's 3 methods with dispersion lie on both sides of zero, and span 0.18 eV.", "zero_point_term_to_add_eV": {"r²SCAN+rVV10": 0.01}}, {"quantity": "desorption energy of what leaves", "definition": "The energy of the products apart less that of the path's end. It includes the surface's relaxation afterwards, and no barrier to it was searched for.", "eV": {"r²SCAN+rVV10": 0.23, "HSE06-D3(BJ)": 0.35, "rev-vdW-DF2": 0.21, "RPBE": -0.29, "ωB97M-V on a cluster": 0.32}, "agreement": "The slab's 3 methods with dispersion agree on the sign, and span 0.14 eV, or 61% of r²SCAN+rVV10's value. RPBE, without dispersion, has the opposite sign to r²SCAN+rVV10.", "zero_point_term_to_add_eV": {"r²SCAN+rVV10": -0.01}}], "rate_constants": {"about": "log₁₀ of rates in s⁻¹ over one saddle at one site, by harmonic transition-state theory. Each takes its method's energies, and r²SCAN+rVV10's quantum vibrations of the atoms that the zero-point terms cover, with those under 50 cm⁻¹ raised to that. The spread is that of the methods with dispersion. It isn't the whole error, since tunnelling, other paths, anharmonic motion and the other atoms' entropy are left out. None is given where a barrier is too low for the theory, or from a molecule that the method binds by under 3kT. They haven't been checked against measurements, and aren't rates of growth or etching.", "tables": [{"of": "From the gas over the saddle. It's for a free site and an ideal gas at 1 Torr, and holds while adsorbed molecules mostly desorb again. None is given where they would mostly fill the site.", "rates": [{"celsius": 25, "log10_per_second": {"r²SCAN+rVV10": -24.6, "HSE06-D3(BJ)": -28.9, "rev-vdW-DF2": -24.2, "RPBE": -28.2, "ωB97M-V on a cluster": -30.3}, "spread_in_decades": 6.1}, {"celsius": 250, "log10_per_second": {"r²SCAN+rVV10": -12.9, "HSE06-D3(BJ)": -15.3, "rev-vdW-DF2": -12.6, "RPBE": -14.9, "ωB97M-V on a cluster": -16.1}, "spread_in_decades": 3.5}, {"celsius": 600, "log10_per_second": {"r²SCAN+rVV10": -6.5, "HSE06-D3(BJ)": -8.0, "rev-vdW-DF2": -6.3, "RPBE": -7.7, "ωB97M-V on a cluster": -8.4}, "spread_in_decades": 2.1}]}, {"of": "From the path's start over the saddle. The molecule can desorb instead, so this doesn't rank gases by how readily they react.", "rates": [{"celsius": 25, "log10_per_second": {"r²SCAN+rVV10": -20.0, "HSE06-D3(BJ)": -23.5, "rev-vdW-DF2": -19.0, "RPBE": null, "ωB97M-V on a cluster": -24.7}, "spread_in_decades": 5.7}, {"celsius": 250, "log10_per_second": {"r²SCAN+rVV10": -6.5, "HSE06-D3(BJ)": -8.5, "rev-vdW-DF2": -5.9, "RPBE": null, "ωB97M-V on a cluster": -9.1}, "spread_in_decades": 3.2}, {"celsius": 600, "log10_per_second": {"r²SCAN+rVV10": 0.8, "HSE06-D3(BJ)": null, "rev-vdW-DF2": null, "RPBE": null, "ωB97M-V on a cluster": null}}]}, {"of": "Backwards from the path's end over the saddle. The molecule can desorb instead, so this doesn't rank gases by how readily they react.", "rates": [{"celsius": 25, "log10_per_second": {"r²SCAN+rVV10": -15.4, "HSE06-D3(BJ)": -16.7, "rev-vdW-DF2": -13.1, "RPBE": null, "ωB97M-V on a cluster": -20.8}, "spread_in_decades": 7.7}, {"celsius": 250, "log10_per_second": {"r²SCAN+rVV10": -3.4, "HSE06-D3(BJ)": -4.1, "rev-vdW-DF2": -2.1, "RPBE": null, "ωB97M-V on a cluster": -6.4}, "spread_in_decades": 4.3}, {"celsius": 600, "log10_per_second": {"r²SCAN+rVV10": null, "HSE06-D3(BJ)": 2.6, "rev-vdW-DF2": null, "RPBE": null, "ωB97M-V on a cluster": 1.2}}]}]}, "notes": ["A separate search over sites and conformers found no product of this equation alone that lies more than 0.05 eV below this path's."], "states": {"about": "All of these are r²SCAN+rVV10's, unless a key names another method. An atom's number is its place in the cell, and a bonded neighbour is any atom within about 1.3 times the sum of the covalent radii, which at a saddle can be a mere contact. Energies count from the surface before the step, with any arriving gas far away. An imaginary wavenumber is from DFT's curvature along a direction that the optimiser's model gave, so its size is roughly a lower limit. Stiff vibrations are the harmonic ones above 1300 cm⁻¹, of the atoms around the reacting bonds alone. A slab's gap and edges are those of the whole thin slab at its k-points, surface states and underside included, so they aren't the material's own. Those points omit Γ, so they can overstate even the slab's gap, and serve only to compare states. Where a molecule has no bound empty level, its LUMO is a state of its box. The dipole is the whole cell's, and is positive where its positive end is on top. Bader's charges are left out where their basins were doubtful, and on a slab with covalent bonds between like atoms, where their signs can mislead. Hirshfeld's are on another scale, and are usually several times smaller. ", "in_order": [{"state": "the surface before the step", "is": "a minimum", "lengths_Å": {"Ge72–Ge46": 2.43}, "stiff_vibrations_per_cm": [2101], "bonded_neighbours_Å": {"Ge46": "Ge72 2.43, Ge39 2.44, Ge40 2.44, Ge37 2.44", "Ge72": "H73 1.53, Cl74 2.17, Cl75 2.17, Ge46 2.43"}, "hirshfeld_charges_e": {"Ge46": 0.0, "Ge72": 0.27}, "gap_eV": {"r²SCAN+rVV10": 1.49, "HSE06-D3(BJ)": 1.82}, "band_edges_from_the_vacuum_eV": {"r²SCAN+rVV10": {"highest_filled": -5.13, "lowest_empty": -3.64}, "HSE06-D3(BJ)": {"highest_filled": -5.32, "lowest_empty": -3.5}}, "dipole_e_Å": -0.3}, {"state": "the arriving gas", "is": "a molecule of HF", "lengths_Å": {"F76–H77": 0.92}, "stiff_vibrations_per_cm": [4055], "bonded_neighbours_Å": {"F76": "H77 0.92", "H77": "F76 0.92"}, "hirshfeld_charges_e": {"F76": -0.22, "H77": 0.22}, "homo_lumo_gap_eV": {"r²SCAN+rVV10": 9.72, "HSE06-D3(BJ)": 10.73}}, {"state": "the path's start", "is": "a minimum", "energy_eV": -0.29, "lengths_Å": {"Ge72–F76": 3.99, "Ge46–H77": 4.41, "F76–H77": 0.93, "Ge72–Ge46": 2.43}, "stiff_vibrations_per_cm": [2098, 3768], "bonded_neighbours_Å": {"Ge46": "Ge72 2.43, Ge40 2.44, Ge39 2.45, Ge37 2.45", "Ge72": "H73 1.53, Cl74 2.16, Cl75 2.20, Ge46 2.43", "F76": "H77 0.93", "H77": "F76 0.93"}, "hirshfeld_charges_e": {"Ge46": 0.0, "Ge72": 0.28, "F76": -0.21, "H77": 0.13}, "gap_eV": {"r²SCAN+rVV10": 1.49, "HSE06-D3(BJ)": 1.82}, "dipole_e_Å": -0.32}, {"state": "the saddle", "is": "a saddle", "energy_eV": 1.72, "lengths_Å": {"Ge72–F76": 2.0, "Ge46–H77": 1.79, "F76–H77": 1.26, "Ge72–Ge46": 2.82}, "angles_deg": {"H77–F76–Ge72": 69, "Ge46–Ge72–F76": 76, "F76–H77–Ge46": 172, "Ge72–Ge46–H77": 43}, "imaginary_wavenumber_per_cm": 1016, "stiff_vibrations_per_cm": [2001], "bonded_neighbours_Å": {"Ge46": "H77 1.79, Ge39 2.44, Ge37 2.45, Ge40 2.45, Ge72 2.82", "Ge72": "H73 1.55, H77 1.94, F76 2.00, Cl75 2.14, Cl74 2.14, Ge46 2.82", "F76": "H77 1.26, Ge72 2.00", "H77": "F76 1.26, Ge46 1.79, Ge72 1.94"}, "hirshfeld_charges_e": {"Ge46": 0.0, "Ge72": 0.37, "F76": -0.19, "H77": 0.02}, "gap_eV": {"r²SCAN+rVV10": 1.48, "HSE06-D3(BJ)": 1.82}, "dipole_e_Å": -0.41}, {"state": "the path's end", "is": "a minimum", "energy_eV": -0.02, "lengths_Å": {"Ge72–F76": 1.72, "Ge46–H77": 1.54, "F76–H77": 2.89, "Ge72–Ge46": 3.98}, "stiff_vibrations_per_cm": [2046, 2216], "bonded_neighbours_Å": {"Ge46": "H77 1.54, Ge40 2.43, Ge39 2.44, Ge37 2.44", "Ge72": "H73 1.51, F76 1.72, Cl74 2.12, Cl75 2.12", "F76": "Ge72 1.72", "H77": "Ge46 1.54"}, "hirshfeld_charges_e": {"Ge46": 0.05, "Ge72": 0.45, "F76": -0.23, "H77": -0.07}, "gap_eV": {"r²SCAN+rVV10": 1.48, "HSE06-D3(BJ)": 1.81}, "dipole_e_Å": -0.31}, {"state": "the surface after the step", "is": "a minimum", "lengths_Å": {"Ge46–H77": 1.54}, "stiff_vibrations_per_cm": [2037], "bonded_neighbours_Å": {"Ge46": "H77 1.54, Ge40 2.44, Ge39 2.44, Ge37 2.44", "H77": "Ge46 1.54"}, "hirshfeld_charges_e": {"Ge46": 0.05, "H77": -0.06}, "gap_eV": {"r²SCAN+rVV10": 1.49, "HSE06-D3(BJ)": 1.82}, "band_edges_from_the_vacuum_eV": {"r²SCAN+rVV10": {"highest_filled": -4.69, "lowest_empty": -3.2}, "HSE06-D3(BJ)": {"highest_filled": -4.87, "lowest_empty": -3.06}}, "dipole_e_Å": 0.0}, {"state": "the leaving gas", "is": "a molecule of GeHCl₂F", "lengths_Å": {"Ge72–F76": 1.72}, "stiff_vibrations_per_cm": [2206], "bonded_neighbours_Å": {"Ge72": "H73 1.51, F76 1.72, Cl75 2.12, Cl74 2.12", "F76": "Ge72 1.72"}, "hirshfeld_charges_e": {"Ge72": 0.48, "F76": -0.23}, "homo_lumo_gap_eV": {"r²SCAN+rVV10": 6.44, "HSE06-D3(BJ)": 7.43}}]}, "structures": {"about": "Positions in Å of the reacting groups and the atoms that hold them, with the vacuum along +z. The minima and saddles are r²SCAN+rVV10's. The slab is periodic in its plane, so two bonded atoms may be printed a cell apart.", "the path's start": "Ge37 1.99 8.09 14.05; Ge39 4.01 4.59 14.06; Ge40 6.05 8.10 14.11; Ge46 4.01 6.93 14.78; Ge72 3.88 6.85 17.21; H73 2.63 6.30 17.91; Cl74 5.55 5.76 18.05; Cl75 4.12 8.86 18.06; F76 7.28 8.83 17.85; H77 6.36 8.81 18.01", "the saddle": "Ge37 1.99 8.09 14.09; Ge39 4.00 4.60 14.08; Ge40 6.03 8.10 14.02; Ge46 4.03 6.94 14.81; Ge72 3.21 6.43 17.46; H73 2.07 5.77 16.66; Cl74 3.97 4.79 18.60; Cl75 2.19 7.93 18.59; F76 4.95 7.40 17.67; H77 4.64 7.26 16.45", "the path's end": "Ge37 2.01 8.08 14.09; Ge39 4.01 4.61 14.09; Ge40 6.02 8.09 14.02; Ge46 4.04 6.94 14.83; Ge72 2.21 5.83 18.19; H73 1.95 5.70 16.71; Cl74 0.78 4.75 19.32; Cl75 2.27 7.85 18.82; F76 3.75 5.14 18.56; H77 4.13 6.98 16.37"}, "run_times": ["relaxations with the learned potential PET-MAD and D3(BJ) (75 atoms): 42 s on 8 vCPUs (AMD EPYC).", "search for the step's paths with the learned potential PET-MAD and D3(BJ) (77 atoms): 749 s on 16 vCPUs (AMD EPYC).", "starts for a second search with the learned potential PET-MAD and D3(BJ) (77 atoms): 235 s on 8 vCPUs (AMD EPYC).", "searches for saddles and their ends with a learned potential, and not DFT (77 atoms): 50 s on one shared H100.", "single points on a second search's paths with the learned potential PET-MAD and D3(BJ) (77 atoms): 37 s on 4 vCPUs (AMD EPYC).", "search for the lowest product with the learned potential PET-MAD and D3(BJ) (77 atoms): 130 s on 16 vCPUs (AMD EPYC).", "first guesses at the step's saddles with the learned potential PET-MAD and D3(BJ) (77 atoms): 255 s on 16 vCPUs (AMD EPYC).", "relaxations with a learned potential, and not DFT (72 atoms): 8 s on one shared H100.", "checks of the proposed structures with the learned potential PET-MAD and D3(BJ) (77 atoms): 44 s on 8 vCPUs (AMD EPYC).", "single points of a molecule or a capped cluster in HSE06-D3(BJ), ωB97M-V, r²SCAN+rVV10, in a triple-zeta basis, in PySCF, 4 runs (17 to 19 atoms): 142 to 211 s each on 16 vCPUs (AMD EPYC).", "single points of a molecule or a capped cluster in HSE06-D3(BJ), ωB97M-V, r²SCAN+rVV10, in a triple-zeta basis, in PySCF, 3 runs (2 to 14 atoms): 10 to 102 s each on 8 vCPUs (AMD EPYC, Intel Xeon)."]}